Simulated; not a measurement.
{"material": "Ir(111) on Ti-ended CaTiO₃(010) (orthorhombic perovskite structure)", "family": "metal films on oxides and halides", "design": {"metal": "Ir(111)", "substrate": "CaTiO3(010):Ti"}, "interface": "Ir(111) on Ti-ended CaTiO₃(010) (orthorhombic perovskite structure)", "metal_structure": "fcc", "model": "A clean film on a clean face, at 0 K. It is strained to a common cell with at least six of its atoms to a layer, and never to a smaller one or a multiple of that, even where the two lattices match, so it usually meets the face at many different sites. The work of adhesion is the work to part them, or twice the metal's surface energy if that is less. The contact angle follows from it by the Young–Dupré equation.", "method": "r²SCAN+rVV10 with PAW at 450 eV, in the DFT code. The learned potential PET-MAD searched for the face's reconstruction and the film's placing, and DFT relaxed the lowest that it found, with the ceramic's lower half held and the film's outer layers rigid. There is no dipole correction. Each material's crystal and surface energy, and an insulator's band edges, were calculated once beforehand, and aren't among this design's timed runs.", "check_against_measurements": {"summary": "The work of adhesion was compared with published wetting, mostly read at second hand (Harding 1970, Ogino 1973, Li 1992, Gladkikh 2015, and others). Nearly all is of liquid drops, whose works were divided by 0.78, the median ratio of the liquids' measured tensions to the calculated surface energies. On 46 pairs, changes were 0.73 J/m² off, against 0.84 for predicting none, but changes of substrate alone were no better than predicting none, and Fe, Co and Ni on silica came out about 1 J/m² too low. So the least change is supported only for a change of metal. A single contact angle, fitted to all pairs, does better, at 0.60. Pairs that reacted in the laboratory were left out, though some are allowed here, such as Ti on MgO. The angle was not scored, and the height and the barrier are unchecked. Three pairs that were found later, on Y₂O₃ and BaTiO₃, were missed by 0.4 to 0.6 J/m², and leave those figures nearly as they are. Only 16 of the listed crystals were compared, so the rest are unchecked, as are films of Sb, Bi and compounds.", "properties": {"work of adhesion": {"bar": "missed, with an error in a change of 0.73 J/m² where at most 0.45 was allowed, and 73% of signs right where 80% were needed", "least_change_taken_as_resolved": "0.8 J/m²"}}, "failed": {"a work of adhesion's change between two substrates": "an error in a change of 0.68 J/m², against a bar of 0.45 and 0.60 for predicting no change"}}, "warnings": ["This face's ending names its highest atoms, or an ionic crystal's highest cation, which needn't make up its whole outer plane.", "A barrier below about 1 eV may be no barrier at all, since r²SCAN's Fermi level stops near its own conduction edge, which lies up to 0.8 eV below HSE06's.", "There is no Hubbard U, and no spin unless the metal is a magnet, so electrons that pass to the oxide's cations are poorly described."], "work_of_adhesion_J_per_m2": 1.49, "work_to_part_J_per_m2": 1.49, "work_to_part_before_sides_relax_J_per_m2": 2.19, "work_to_part_by_PET_MAD_J_per_m2": 0.91, "given_back_as_sides_relax_J_per_m2": {"film": 0.14, "ceramic": 0.56}, "contact_angle_degrees": 119, "metal_surface_energy_J_per_m2": 2.91, "ceramic_surface_energy_mean_of_both_faces_J_per_m2": 1.47, "first_layer_above_highest_ceramic_atom_angstrom": 2.08, "first_layer_to_nearest_ceramic_atom": {"Ir–Ca": {"least_angstrom": 4.28, "mean_angstrom": 4.57, "film_atoms": 14, "film_atoms_near_the_least": 9, "near_means_within_angstrom": 0.35}, "Ir–O": {"least_angstrom": 2.07, "mean_angstrom": 2.61, "film_atoms": 14, "film_atoms_near_the_least": 6, "near_means_within_angstrom": 0.35}, "Ir–Ti": {"least_angstrom": 2.58, "mean_angstrom": 2.92, "film_atoms": 14, "film_atoms_near_the_least": 8, "near_means_within_angstrom": 0.35}}, "in_the_top_angstrom_of_a_cell_of_the_bare_face": "4 O and 2 Ti", "area_angstrom2": 87.2, "film_principal_strains": [0.0309, -0.0506], "angle_as_laid_between_film_shortest_in_plane_bond_and_face_shortest_repeat_degrees": 0.0, "k_mesh": [5, 2, 1], "electron_barrier_with_HSE06_edges_eV": 0.91, "ceramic_HSE06_gap_on_its_mesh_eV": 3.94, "barrier_range_over_the_middle_atoms_eV": 0.17, "barrier_definition": "The bulk's HSE06 conduction edge, lined up on the electrostatic potential at the slab's middle atoms, less the slab's r²SCAN+rVV10 Fermi level. The range is the span of those atoms' line-ups. That span is between single sites of a thin, relaxed slab, and isn't the mean's error. In 173 test designs the innermost atoms alone moved the mean by at most about 0.25 eV.", "bulk_HSE06_and_r2SCAN_edges_seconds_on_16_CPUs": 83, "crystals": ["CaTiO₃ is indexed in Pnma, with a = 5.435 Å, b = 7.608 Å, c = 5.350 Å, as DFT relaxed it. It started from the Crystallography Open Database's entry 1567488, which PET-MAD relaxed first."], "structure_relaxed_by_PET_MAD": {"cell_angstrom": [[5.35, 0.0, 0.0], [0.0, 16.304, 0.0], [0.0, 0.0, 33.461]], "elements": ["Ca", "Ca", "Ca", "Ca", "Ca", "Ca", "O", "O", "O", "O", "O", "O", "O", "O", "O", "O", "O", "O", "Ti", "Ti", "Ti", "Ti", "Ti", "Ti", "O", "O", "O", "O", "O", "O", "Ca", "Ca", "Ca", "Ca", "Ca", "Ca", "O", "O", "O", "O", "O", "O", "O", "O", "O", "O", "O", "O", "Ti", "Ti", "Ti", "Ti", "Ti", "Ti", "O", "O", "O", "O", "O", "O", "Ca", "Ca", "Ca", "Ca", "Ca", "Ca", "O", "O", "O", "O", "O", "O", "O", "O", "O", "O", "O", "O", "Ti", "Ti", "Ti", "Ti", "Ti", "Ti", "O", "O", "O", "O", "O", "O", "Ca", "Ca", "Ca", "Ca", "Ca", "Ca", "O", "O", "O", "O", "O", "O", "O", "O", "O", "O", "O", "O", "Ti", "Ti", "Ti", "Ti", "Ti", "Ti", "O", "O", "O", "O", "O", "O", "Ir", "Ir", "Ir", "Ir", "Ir", "Ir", "Ir", "Ir", "Ir", "Ir", "Ir", "Ir", "Ir", "Ir", "Ir", "Ir", "Ir", "Ir", "Ir", "Ir", "Ir", "Ir", "Ir", "Ir", "Ir", "Ir", "Ir", "Ir", "Ir", "Ir", "Ir", "Ir", "Ir", "Ir", "Ir", "Ir", "Ir", "Ir", "Ir", "Ir", "Ir", "Ir", "Ir", "Ir", "Ir", "Ir", "Ir", "Ir", "Ir", "Ir", "Ir", "Ir", "Ir", "Ir", "Ir", "Ir"], "positions_angstrom": [[2.761, 0.269, 5.69], [2.761, 5.704, 5.69], [2.761, 11.138, 5.69], [5.267, 2.986, 5.691], [5.267, 8.421, 5.691], [5.267, 13.856, 5.691], [3.022, 2.584, 5.5], [3.022, 8.019, 5.5], [3.022, 13.454, 5.5], [5.006, 5.302, 5.5], [5.006, 10.736, 5.5], [5.006, 16.171, 5.5], [1.599, 4.331, 7.121], [1.599, 9.766, 7.121], [1.599, 15.2, 7.121], [1.079, 1.613, 7.121], [1.079, 7.048, 7.121], [1.079, 12.483, 7.121], [2.675, 2.772, 7.351], [2.675, 8.206, 7.351], [2.675, 13.641, 7.351], [0.002, 0.054, 7.351], [0.002, 5.489, 7.351], [0.002, 10.924, 7.351], [3.757, 1.084, 7.67], [3.757, 6.518, 7.67], [3.757, 11.953, 7.67], [4.271, 3.801, 7.67], [4.271, 9.235, 7.67], [4.271, 14.67, 7.67], [2.71, 5.206, 9.345], [2.71, 10.64, 9.345], [2.71, 16.075, 9.345], [5.316, 2.488, 9.345], [5.316, 7.923, 9.345], [5.316, 13.358, 9.345], [2.278, 2.814, 9.313], [2.278, 8.249, 9.313], [2.278, 13.683, 9.313], [0.398, 0.097, 9.313], [0.398, 5.531, 9.313], [0.398, 10.966, 9.313], [4.232, 3.857, 10.911], [4.232, 9.291, 10.911], [4.232, 14.726, 10.911], [3.794, 1.139, 10.911], [3.794, 6.574, 10.911], [3.794, 12.009, 10.911], [0.005, 16.288, 11.201], [0.005, 5.419, 11.201], [0.005, 10.854, 11.201], [2.67, 2.702, 11.201], [2.67, 8.137, 11.201], [2.67, 13.571, 11.201], [1.117, 1.579, 11.523], [1.117, 7.013, 11.523], [1.117, 12.448, 11.523], [1.558, 4.296, 11.523], [1.558, 9.731, 11.523], [1.558, 15.165, 11.523], [2.634, 0.21, 13.13], [2.624, 5.644, 13.136], [2.63, 11.091, 13.112], [0.054, 2.929, 13.143], [0.037, 8.371, 13.108], [0.047, 13.802, 13.122], [3.084, 2.608, 13.168], [3.085, 8.033, 13.132], [3.09, 13.489, 13.136], [4.939, 5.307, 13.152], [4.931, 10.766, 13.128], [4.946, 16.212, 13.155], [1.552, 4.28, 14.781], [1.535, 9.714, 14.687], [1.553, 15.152, 14.726], [1.134, 1.57, 14.768], [1.111, 6.998, 14.706], [1.132, 12.433, 14.721], [2.694, 2.717, 15.038], [2.657, 8.153, 14.997], [2.68, 13.582, 15.013], [5.36, -0.009, 15.029], [5.333, 5.449, 15.03], [5.341, 10.86, 14.999], [3.82, 1.152, 15.408], [3.78, 6.58, 15.349], [3.812, 12.024, 15.332], [4.227, 3.86, 15.391], [4.2, 9.307, 15.33], [4.229, 14.742, 15.361], [2.714, 5.19, 16.971], [2.731, 10.648, 16.926], [2.786, 16.047, 16.998], [5.329, 2.474, 16.97], [5.242, 7.952, 16.947], [5.305, 13.332, 16.929], [2.234, 2.827, 17.042], [2.181, 8.299, 16.922], [2.247, 13.67, 16.941], [0.494, 0.071, 16.982], [0.42, 5.61, 16.971], [0.435, 10.945, 16.928], [4.219, 3.946, 18.48], [4.17, 9.383, 18.445], [4.264, 14.752, 18.462], [3.938, 1.2, 18.516], [3.716, 6.686, 18.425], [3.85, 12.057, 18.411], [0.082, 16.14, 18.822], [-0.01, 5.449, 18.822], [-0.006, 10.792, 18.785], [2.81, 2.606, 18.846], [2.619, 8.119, 18.764], [2.69, 13.444, 18.796], [1.235, 1.469, 19.235], [0.87, 7.324, 19.166], [1.039, 12.502, 19.124], [1.598, 4.592, 19.206], [1.663, 9.911, 19.117], [1.713, 15.119, 19.164], [4.118, 5.34, 21.393], [6.805, 5.242, 21.25], [5.723, 7.646, 21.22], [4.494, 9.986, 21.374], [8.428, 7.682, 21.435], [7.173, 9.96, 21.19], [6.088, 12.372, 21.186], [4.843, 14.648, 21.367], [8.78, 12.359, 21.376], [7.532, 14.725, 21.166], [6.455, 17.112, 21.238], [5.276, 3.052, 21.46], [9.128, 16.99, 21.375], [8.004, 3.012, 21.469], [3.994, 3.813, 23.616], [6.668, 3.81, 23.611], [5.536, 6.138, 23.506], [4.418, 8.456, 23.569], [8.175, 6.128, 23.586], [7.065, 8.478, 23.533], [5.905, 10.801, 23.487], [4.784, 13.116, 23.562], [8.551, 10.772, 23.555], [7.445, 13.14, 23.507], [6.265, 15.464, 23.514], [5.134, 17.769, 23.571], [8.924, 15.43, 23.53], [7.805, 17.763, 23.598], [3.822, 2.255, 25.747], [6.497, 2.255, 25.747], [5.351, 4.584, 25.747], [4.204, 6.913, 25.747], [8.026, 4.584, 25.747], [6.88, 6.913, 25.747], [5.733, 9.242, 25.747], [4.586, 11.571, 25.747], [8.408, 9.242, 25.747], [7.262, 11.571, 25.747], [6.115, 13.901, 25.747], [4.969, 16.23, 25.747], [8.79, 13.901, 25.747], [7.644, 16.23, 25.747], [4.077, 5.36, 27.961], [6.752, 5.36, 27.961], [5.606, 7.69, 27.961], [4.459, 10.019, 27.961], [8.281, 7.69, 27.961], [7.134, 10.019, 27.961], [5.988, 12.348, 27.961], [4.841, 14.677, 27.961], [8.663, 12.348, 27.961], [7.516, 14.677, 27.961], [6.37, 17.006, 27.961], [5.223, 3.031, 27.961], [9.045, 17.006, 27.961], [7.899, 3.031, 27.961]]}, "structure_relaxed_by_DFT": {"cell_angstrom": [[5.35, 0.0, 0.0], [0.0, 16.304, 0.0], [0.0, 0.0, 33.461]], "elements": ["Ca", "Ca", "Ca", "Ca", "Ca", "Ca", "O", "O", "O", "O", "O", "O", "O", "O", "O", "O", "O", "O", "Ti", "Ti", "Ti", "Ti", "Ti", "Ti", "O", "O", "O", "O", "O", "O", "Ca", "Ca", "Ca", "Ca", "Ca", "Ca", "O", "O", "O", "O", "O", "O", "O", "O", "O", "O", "O", "O", "Ti", "Ti", "Ti", "Ti", "Ti", "Ti", "O", "O", "O", "O", "O", "O", "Ca", "Ca", "Ca", "Ca", "Ca", "Ca", "O", "O", "O", "O", "O", "O", "O", "O", "O", "O", "O", "O", "Ti", "Ti", "Ti", "Ti", "Ti", "Ti", "O", "O", "O", "O", "O", "O", "Ca", "Ca", "Ca", "Ca", "Ca", "Ca", "O", "O", "O", "O", "O", "O", "O", "O", "O", "O", "O", "O", "Ti", "Ti", "Ti", "Ti", "Ti", "Ti", "O", "O", "O", "O", "O", "O", "Ir", "Ir", "Ir", "Ir", "Ir", "Ir", "Ir", "Ir", "Ir", "Ir", "Ir", "Ir", "Ir", "Ir", "Ir", "Ir", "Ir", "Ir", "Ir", "Ir", "Ir", "Ir", "Ir", "Ir", "Ir", "Ir", "Ir", "Ir", "Ir", "Ir", "Ir", "Ir", "Ir", "Ir", "Ir", "Ir", "Ir", "Ir", "Ir", "Ir", "Ir", "Ir", "Ir", "Ir", "Ir", "Ir", "Ir", "Ir", "Ir", "Ir", "Ir", "Ir", "Ir", "Ir", "Ir", "Ir"], "positions_angstrom": [[2.761, 0.269, 5.69], [2.761, 5.704, 5.69], [2.761, 11.138, 5.69], [5.267, 2.986, 5.691], [5.267, 8.421, 5.691], [5.267, 13.856, 5.691], [3.022, 2.584, 5.5], [3.022, 8.019, 5.5], [3.022, 13.454, 5.5], [5.006, 5.302, 5.5], [5.006, 10.736, 5.5], [5.006, 16.171, 5.5], [1.599, 4.331, 7.121], [1.599, 9.766, 7.121], [1.599, 15.2, 7.121], [1.079, 1.613, 7.121], [1.079, 7.048, 7.121], [1.079, 12.483, 7.121], [2.675, 2.772, 7.351], [2.675, 8.206, 7.351], [2.675, 13.641, 7.351], [0.002, 0.054, 7.351], [0.002, 5.489, 7.351], [0.002, 10.924, 7.351], [3.757, 1.084, 7.67], [3.757, 6.518, 7.67], [3.757, 11.953, 7.67], [4.271, 3.801, 7.67], [4.271, 9.235, 7.67], [4.271, 14.67, 7.67], [2.71, 5.206, 9.345], [2.71, 10.64, 9.345], [2.71, 16.075, 9.345], [5.316, 2.488, 9.345], [5.316, 7.923, 9.345], [5.316, 13.358, 9.345], [2.278, 2.814, 9.313], [2.278, 8.249, 9.313], [2.278, 13.683, 9.313], [0.398, 0.097, 9.313], [0.398, 5.531, 9.313], [0.398, 10.966, 9.313], [4.232, 3.857, 10.911], [4.232, 9.291, 10.911], [4.232, 14.726, 10.911], [3.794, 1.139, 10.911], [3.794, 6.574, 10.911], [3.794, 12.009, 10.911], [0.005, 16.288, 11.201], [0.005, 5.419, 11.201], [0.005, 10.854, 11.201], [2.67, 2.702, 11.201], [2.67, 8.137, 11.201], [2.67, 13.571, 11.201], [1.117, 1.579, 11.523], [1.117, 7.013, 11.523], [1.117, 12.448, 11.523], [1.558, 4.296, 11.523], [1.558, 9.731, 11.523], [1.558, 15.165, 11.523], [2.628, 0.217, 13.13], [2.621, 5.653, 13.129], [2.63, 11.091, 13.111], [0.049, 2.936, 13.137], [0.03, 8.378, 13.1], [0.048, 13.801, 13.121], [3.082, 2.602, 13.149], [3.081, 8.04, 13.108], [3.09, 13.492, 13.122], [4.929, 5.308, 13.125], [4.927, 10.776, 13.108], [4.937, 16.206, 13.138], [1.543, 4.28, 14.747], [1.526, 9.716, 14.656], [1.547, 15.15, 14.71], [1.118, 1.565, 14.745], [1.095, 7.0, 14.677], [1.125, 12.436, 14.71], [2.688, 2.712, 15.034], [2.649, 8.147, 14.989], [2.686, 13.579, 15.002], [5.361, -0.012, 15.013], [5.332, 5.445, 15.012], [5.348, 10.857, 14.99], [3.806, 1.137, 15.392], [3.759, 6.569, 15.311], [3.804, 12.016, 15.314], [4.22, 3.847, 15.36], [4.191, 9.302, 15.298], [4.223, 14.73, 15.35], [2.689, 5.181, 16.928], [2.725, 10.639, 16.9], [2.784, 16.044, 16.997], [5.32, 2.458, 16.94], [5.238, 7.946, 16.902], [5.309, 13.321, 16.914], [2.216, 2.818, 16.997], [2.164, 8.298, 16.882], [2.253, 13.657, 16.926], [0.476, 0.049, 16.96], [0.406, 5.605, 16.923], [0.435, 10.926, 16.902], [4.207, 3.927, 18.409], [4.159, 9.362, 18.386], [4.28, 14.723, 18.48], [3.925, 1.183, 18.533], [3.706, 6.676, 18.338], [3.85, 12.038, 18.388], [0.089, 16.157, 18.802], [-0.049, 5.458, 18.782], [-0.021, 10.778, 18.768], [2.809, 2.632, 18.819], [2.63, 8.11, 18.732], [2.695, 13.443, 18.766], [1.227, 1.457, 19.158], [0.848, 7.32, 19.1], [1.038, 12.487, 19.076], [1.57, 4.622, 19.15], [1.664, 9.898, 19.092], [1.728, 15.116, 19.114], [4.194, 5.386, 21.29], [6.889, 5.276, 21.205], [5.77, 7.661, 21.136], [4.54, 10.002, 21.279], [8.48, 7.712, 21.328], [7.22, 9.993, 21.152], [6.13, 12.395, 21.141], [4.857, 14.646, 21.259], [8.818, 12.371, 21.278], [7.555, 14.75, 21.13], [6.518, 17.159, 21.19], [5.342, 3.091, 21.357], [9.183, 17.009, 21.267], [8.072, 3.037, 21.367], [4.056, 3.848, 23.518], [6.714, 3.827, 23.511], [5.56, 6.153, 23.43], [4.452, 8.484, 23.483], [8.201, 6.143, 23.474], [7.1, 8.489, 23.428], [5.926, 10.806, 23.409], [4.817, 13.14, 23.466], [8.583, 10.791, 23.451], [7.48, 13.153, 23.422], [6.298, 15.474, 23.424], [5.161, 17.79, 23.47], [8.969, 15.458, 23.423], [7.834, 17.78, 23.499], [3.859, 2.275, 25.657], [6.534, 2.275, 25.657], [5.387, 4.604, 25.657], [4.241, 6.933, 25.657], [8.063, 4.604, 25.657], [6.916, 6.933, 25.657], [5.77, 9.262, 25.657], [4.623, 11.592, 25.657], [8.445, 9.262, 25.657], [7.298, 11.592, 25.657], [6.152, 13.921, 25.657], [5.005, 16.25, 25.657], [8.827, 13.921, 25.657], [7.68, 16.25, 25.657], [4.113, 5.381, 27.87], [6.789, 5.381, 27.87], [5.642, 7.71, 27.87], [4.496, 10.039, 27.87], [8.317, 7.71, 27.87], [7.171, 10.039, 27.87], [6.024, 12.368, 27.87], [4.878, 14.697, 27.87], [8.7, 12.368, 27.87], [7.553, 14.697, 27.87], [6.406, 17.026, 27.87], [5.26, 3.052, 27.87], [9.082, 17.026, 27.87], [7.935, 3.052, 27.87]]}, "run_times": ["search of a film's placings with PET-MAD (176 atoms): 165 s on 16 vCPUs (Intel Xeon).", "r²SCAN+rVV10 relaxation of a slab, 5 runs (56 to 176 atoms): 46 to 2,788 s each on 16 vCPUs (AMD EPYC).", "r²SCAN+rVV10 levels of a slab (176 atoms): 301 s on 16 vCPUs (AMD EPYC)."]}